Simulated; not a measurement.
{"property": "migration barrier of a dopant or an impurity", "host": "InP", "host_structure": "zinc-blende", "guest": "Pt", "defect": "interstitial Pt", "charge": 1, "unpaired_electrons": 1, "choice_of_charge": "A rough first look in r²SCAN tried the charges +2, +1 and 0. This one was taken as the lowest of those over part of the gap. It needn't be the stable one at a given Fermi level.", "definition": "The highest point of the lowest path that was found on which the guest can travel without end in at least one direction, counted from the defect's lowest form (a form is a relaxed local minimum), at a fixed charge and spin. As for diffusion in equilibrium, the path needn't pass through that form, though a guest that starts there has to get out of it first. The guest may take a host atom's site while that atom stays beside it (within 3.3 Å for the lowest form, unless the path has a lower one, and about 4.7 Å on the way, or 0.3 Å more in the larger cell). It leaves out the energy to form the defect, and any trapping at others.", "method": "Plane-wave PAW DFT in our DFT code, on the host's r²SCAN lattice, with the supercell fixed and all atoms free. Forms were relaxed from many starts and joined by climbing-image elastic bands, in r²SCAN at 420 eV, in 64 sites with 2×2×2 k-points. The search then went on from its low forms and hops in 216 sites with one mean-value k-point. In all it took 53 relaxations and 34 bands in r²SCAN. r²SCAN's barrier is from single points on the deciding structures, at 520 eV with 2×2×2 k-points. HSE06's adds to each of those the change from r²SCAN to HSE06 in the 64-site cell, where both relaxed the forms and the bands. HSE06 had no search of its own. The number of unpaired electrons was held, and a path on which it changes could be lower. A charged cell has a uniform background, and no correction, which would nearly cancel in a barrier. There is no zero-point, thermal, spin–orbit or added dispersion term.", "known_errors": "Against measured barriers of interstitials, r²SCAN missed 13 in covalent semiconductors, mostly silicon, by 0.11 eV on average (at worst 0.75 too low); 5 of H, Li and He in TiO₂, SnO₂ and In₂O₃ by 0.42 eV on average (at worst 1.15 too low); and 10 loosely measured ones, most in nitrides, by 0.43 eV on average (at worst 1.15 too low). HSE06 did about as well. None was of a halogen or in HfO₂, ZrO₂ or Al₂O₃, and a measured barrier can include trapping or be along a harder direction. The search can miss a lower form or path. A second one, with other random starts and twice the effort, moved 3 of 97 barriers by over 0.1 eV. VASP, on the same structures, came within 0.02 eV of 18 r²SCAN barriers of closed-shell defects in hosts with a gap, on average, and 0.11 at worst.", "migration_barrier_eV": {"r2SCAN": 0.98, "HSE06": 1.01}, "r2SCAN_barrier_is_for_travel": "in all three dimensions", "directions": {"about": "These are r²SCAN's as relaxed, and those by extent count from form A. Directions and planes are in the conventional cell, and stand for their equivalents, which together may span more dimensions than one path does. All but the lowest had a lighter search, and so are upper bounds.", "r2SCAN_barriers_by_extent_of_travel_eV": {"in all three dimensions": 0.99}}, "path": {"about": "Structures and energies here are r²SCAN's as relaxed, before the final single points, and energies count from form A. A letter stands for all of a form's copies by symmetry, and a hop may be taken either way. Up to five of the lowest forms are listed, with those on the path. Other atoms than those named may lie well off their sites.", "forms": {"A": {"r2SCAN_energy_eV": 0.0, "is": "Pt between the sites. Nearest to the guest are 1 P at 2.27 Å, 2 P at 2.53 to 2.54 Å and 2 In at 2.65 Å."}}, "hops": [{"hop": 1, "between": ["A", "A"], "largest_moves": "Pt by 2.3 Å", "r2SCAN_energies_along_it_eV": [0.04, 0.05, 0.48, 0.99, 0.71, 0.24, 0.03, 0.04], "is_the_highest": true, "its_moments_or_occupations_change_on_the_way": true}, {"hop": 2, "between": ["A", "A"], "largest_moves": "Pt by 1.5 Å", "r2SCAN_energies_along_it_eV": [0.04, 0.0, 0.26, 0.05, 0.0]}], "a_sequence_of_hops_that_repeats": [1, 2], "at_the_highest_saddle": "Nearest to the guest are 1 P at 2.33 Å, 1 In at 2.53 Å, 2 P at 2.60 to 2.61 Å and 1 In at 2.88 Å."}, "r2SCAN_as_relaxed_by_sites_in_the_supercell_eV": {"64": 0.96, "216": 0.99, "64, for the larger cell's form and saddle": 0.96}, "structures": {"about": "The cells are the host's r²SCAN ones. The atoms are those within 4.5 Å of the guest, in Å from it, as r²SCAN relaxed them. The saddle needn't lie beside the lowest form.", "space_group": "F-43m (216)", "conventional_cell_ang": [[5.907, 0.0, 0.0], [0.0, 5.907, 0.0], [0.0, 0.0, 5.907]], "supercell_ang": [[0.0, -17.722, 0.0], [-17.722, 0.0, 0.0], [0.0, 0.0, -17.722]], "lowest_form": ["Pt 0.00 0.00 0.00", "P -0.78 1.98 -0.77", "P -0.74 -1.12 2.15", "P 2.15 -1.12 -0.73", "In 0.77 0.27 -2.52", "In -2.52 0.28 0.77", "In 0.69 -2.76 0.69", "In 0.73 3.40 0.73", "P 2.18 1.87 2.18", "In 3.66 0.38 0.71", "In 0.71 0.38 3.66", "P -0.83 -1.16 -3.83", "P -3.84 -1.16 -0.82", "In -2.26 -2.58 -2.26", "P -0.82 -4.12 -0.82"], "highest_saddle": ["Pt 0.00 0.00 0.00", "P -0.43 -2.25 -0.43", "In 1.68 -0.88 1.68", "P -0.36 0.56 2.52", "P 2.52 0.56 -0.36", "In -1.96 -0.80 -1.96", "In 0.99 2.08 -1.90", "In -1.90 2.09 1.00", "P -3.44 0.64 -0.44", "P -0.44 0.64 -3.44", "P -0.41 3.61 -0.41", "In -1.87 -3.74 1.09", "In 1.09 -3.74 -1.87"]}, "warnings_in_any_run_including_those_set_aside": {"cutoff_below_recommended": "The cutoff of 420 eV is below the recommended 500 eV.", "lost_moment": "An atom or the cell lost its initial magnetic moment.", "changed_spin": "The magnetic moment of an atom or the cell changed by 0.1 Bohr magnetons between two SCF runs.", "neb_electronic_states": "The barrier may be based on energies from two different electronic states.", "neb_end_point": "The first end point is at least 0.039 eV higher than another geometry on the same side of the energy maximum, so the barrier from this end point is underestimated."}, "run_times": ["a first look at one charge, with several r²SCAN relaxations side by side, in our DFT code (65 atoms): 1,374 s on 16 vCPUs (AMD EPYC).", "a stretch of the search, which is many r²SCAN relaxations and elastic bands, in our DFT code, 4 runs (65 atoms): 4,857 to 6,506 s each on 16 vCPUs (AMD EPYC).", "r²SCAN single point, in our DFT code, 2 runs (65 atoms): 55 to 57 s each on 16 vCPUs (AMD EPYC).", "a stretch of the search, which is many r²SCAN relaxations and elastic bands, in our DFT code (217 atoms): 4,549 s on 32 vCPUs (AMD EPYC).", "r²SCAN single point, at the higher cutoff and on the finer mesh, in our DFT code, 3 runs (217 atoms): 435 to 603 s each on 32 vCPUs (AMD EPYC).", "relaxations in r²SCAN and then in HSE06, in our DFT code (65 atoms): 757 s on 16 vCPUs (AMD EPYC).", "elastic bands in r²SCAN and then in HSE06, with their ends' relaxations, in our DFT code, 2 runs (65 atoms): 1,785 to 2,277 s each on 32 vCPUs (AMD EPYC).", "HSE06 single point, in our DFT code (65 atoms): 583 s on 16 vCPUs (AMD EPYC)."]}